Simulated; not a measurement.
{"formula": "AgGaCr4Se8", "space_group": "F-43m", "property": "band gap", "method": {"name": "HSE06, without phonons or spin–orbit coupling", "program": "dft", "known_error": "In our tests on 44 magnetic insulators of 3d metals, HSE06 missed the measured gap, mostly an edge of absorption, by 0.7 eV on average, and was usually too wide."}, "notes": ["The least direct gap is taken within one spin.", "HSE06 can open a false gap in a magnetic chalcogenide, pnictide or intermetallic compound of V, Cr, Fe, Co or Ni that is really a metal, or make a real gap far too wide: in one of our tests three times the measured one.", "The remaining notes are on the crystal's structure and ground state.", "r²SCAN can choose the wrong magnetic order, or give one to a crystal that really has none."], "caution": "The crystal's structure or ground state is in some doubt; see the notes after the results.", "structure": {"cell": {"a": 10.648}, "sites": [["Ag", "4a", 0, 0, 0], ["Ga", "4c", 0.25, 0.25, 0.25], ["Cr", "16e", 0.6287, 0.6287, 0.6287], ["Se", "16e", 0.3838, 0.3838, 0.3838], ["Se", "16e", 0.8616, 0.8616, 0.8616]], "relaxed_in": "r²SCAN", "starting_structure": "a guess, made by putting other elements into another crystal's structure, and relaxing or resizing it with learned potentials"}, "values": {"band_gap_eV": 0.48, "gap_type": "between opposite spins", "valence_top_at": "Γ", "conduction_bottom_at": "Γ", "least_direct_gap_eV": 0.56, "least_direct_gap_at": "Γ"}, "ground_state": {"method": "r²SCAN", "program": "dft", "energy_above_hull_meV_per_atom": 0, "band_gap_eV": 0.12, "magnetic_order": "ferromagnetic"}, "notes_on_the_results": {"notes": ["The valence top is in the majority spin, and the conduction bottom in the other.", "The remaining notes are on the crystal's structure and ground state.", "The gap depends on the magnetic order: on the k-points of the final runs in r²SCAN, an order with opposed spins at +1.1 meV per Cr has a gap about 0.6 eV wider than the given order's.", "Calculated moments can open a gap as narrow as this crystal's in one that is really a metal, as r²SCAN's do in TaSe₂, though a real gap may also be wider."]}, "run_times": {"this_property": ["HSE06 single point with band energies, 2 runs (14 atoms, 3×3×3 k-mesh, spin-polarised): 80 s (bands at 2 k-points) and 90 s (bands at 3 k-points) on 16 vCPUs (AMD EPYC).", "PBEsol+U single point, 6 runs (14 atoms, 2×2×2 k-mesh, spin-polarised): 8 to 17 s each on 4 vCPUs (AMD EPYC), summing to 76 s.", "PBEsol+U search for the lowest filling of the orbitals (14 atoms, 2×2×2 k-mesh, spin-polarised, light settings): 8 s on 4 vCPUs (AMD EPYC).", "HSE06 single point with band energies (14 atoms, 3×3×3 k-mesh, bands at 3 k-points, spin-polarised): 2.2 min on 16 vCPUs (AMD EPYC).", "Together these used 87 vCPU-minutes."]}}